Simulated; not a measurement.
{"formula": "Mn2RhIr", "space_group": "I4/mmm", "property": "altermagnetism and spin splitting", "method": {"name": "r²SCAN", "program": "dft", "known_error": "Its classing of a given order agreed with a second analysis for all 137 antiferromagnets in our tests, so it is as sure as the calculated order and structure."}, "notes": ["In the calculated order, spins are opposed in all of the Mn–Mn pairs at 2.75 Å and in none at 3.58 Å. The real crystal's pattern can be another.", "The values leave out spin–orbit coupling.", "The remaining notes are on the crystal's structure and ground state.", "r²SCAN can give a metal moments that are too large, or that the real one lacks, and can choose the wrong order.", "r²SCAN's large moments on Mn made several metals' volumes over 5% too large in our tests."], "caution": "The crystal's structure or ground state is in some doubt; see the notes after the results.", "values": {"is_altermagnet": false, "largest_spin_moment_within_a_sphere_μB": 3.53}, "structure": {"cell": {"a": 3.889, "c": 7.168}, "sites": [["Mn", "4d", 0, 0.5, 0.25], ["Rh", "2a", 0, 0, 0], ["Ir", "2b", 0, 0, 0.5]], "relaxed_in": "r²SCAN", "starting_structure": "a calculated one from the Materials Project"}, "ground_state": {"method": "r²SCAN", "program": "dft", "energy_above_hull_meV_per_atom": 4, "magnetic_order": "antiferromagnetic"}, "notes_on_the_results": {"notes": ["It isn't an altermagnet, since a translation takes one spin's atoms to the other's, which makes the two spins' bands the same at every k-point. None of the orders that were searched is one.", "The remaining notes are on the crystal's structure and ground state.", "The crystal's relaxation began in space group Fm-3m with 4 atoms in the primitive cell, and didn't keep that symmetry.", "Against the structure on which the magnetic orders were first compared, the lowest one's relaxation strains the crystal by up to 17.0%."]}}